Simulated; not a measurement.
{"material": "amorphous Zr₆₆Y₂₃Nb₁₁ oxide", "family": "amorphous high-κ oxides", "design": {"base": "Zr", "second": "Y", "second_percent": 23, "third": "Nb", "third_percent": 11, "fourth": null, "fourth_percent": 0, "nitrogen": 0}, "nominal_atomic_percent": {"Nb": 3.74, "O": 65.99, "Y": 7.82, "Zr": 22.45}, "method": "One cell of this glass, which learned potentials quenched from the melt and DFT then relaxed. One cell's values scatter about the glass's. Springs kept the hot anions from pairing. So fast a quench leaves more disorder than a real glass has, and the composition may really crystallise or unmix. VASP then calculated the cells in r²SCAN+rVV10 at one k-point, without spin. A cell counts as relaxed if no force is over 0.15 eV/Å. A learned potential proposes how the ions follow a strain or a field, and directions in which it slides are pinned. That can leave one cell's modulus a fifth too high. The moduli are Voigt's averages, an upper bound. Neighbours are counted within 1.32 times the cation's usual distance to its three nearest anions, and their means are over the cations. The mean bond length averages each kind of bond's median. The formation energy is from the elements' crystals and molecules, whose runs had their own cutoff and k-meshes, with no correction. The electrons' responses are plain r²SCAN's. The spectrum is of independent electrons on a finer mesh, with the empty bands raised by HSE06's shift. Tauc's line is fitted where α is 30,000 to 200,000 per cm, and no gap is given where it ends well below the cells' lowest transitions. The index is at 633 nm, from ε∞ in a finite field, with that spectrum's dispersion.", "check_against_measurements": {"summary": "Against measurements on dense films and bulk glasses of oxides and oxynitrides, this method's mean error, and its root-mean-square error in a change, were: density 1% low and 5% (45 cases); Young's modulus 18% low and 21% (29 cases); index 1% high and 3% (34 cases); dielectric constant κ 3% low and 37% (76 cases); Tauc gap 13% low and 23% (31 cases, and 1 with no value). Over amorphous materials of all sorts, they were 1% high and 2% for 50 bond lengths, and 1% high and 13% for 53 coordination numbers. No formation energy or thermal conductivity was compared.", "properties": {"density": {"bar": "met", "least_change_taken_as_resolved": "12%"}, "Young's modulus": {"bar": "missed, with an error in a change of 21% (23% among films), against a bar of 11% and 64% for predicting no change", "least_change_taken_as_resolved": "26%"}, "refractive index": {"bar": "missed, with an error in a change of 4.1% among films, against a bar of 3.5% and 19% for predicting no change", "least_change_taken_as_resolved": "7%"}, "dielectric constant κ": {"bar": "missed, with an error in a change of 37% (45% among films), against a bar of 15% and 90% for predicting no change", "least_change_taken_as_resolved": "57%"}, "Tauc gap": {"bar": "missed, with an error in a change of 23%, against a bar of 9% and 39% for predicting no change", "least_change_taken_as_resolved": "26%"}, "mean bond length": {"bar": "missed, with an error in a change of 2.7% among films, against a bar of 2% and 22% for predicting no change", "least_change_taken_as_resolved": "4%"}, "mean coordination number": {"bar": "missed, with an error in a change of 13% (15% among films), against a bar of 10% and 69% for predicting no change", "least_change_taken_as_resolved": "17%"}}}, "known_limit": "In the comparison with measurements, five of nine films with much La or Zr had a calculated κ of 1.6 to 1.8 times the measured one, though two of LaLuO₃ had a third too little. So a rise in κ that comes from adding either may not be real.", "atoms_in_the_cell": {"Nb": 4, "O": 68, "Y": 8, "Zr": 23}, "density_g_per_cm3": 5.621, "youngs_modulus_gpa": 139.858, "mean_coordination": 6.829, "mean_bond_length_angstrom": 2.172, "formation_energy_ev_per_atom": -3.648, "static_dielectric_constant": 25.402, "refractive_index": 2.21, "tauc_gap_ev": 4.549, "bulk_modulus_gpa": 139.339, "shear_modulus_gpa": 52.471, "electronic_dielectric_constant": 4.708, "hse06_gap_between_levels_at_gamma_ev": 4.324, "failures": [], "structure_from_the_learned_potential": {"cubic_cell_side_angstrom": 10.811, "positions_angstrom": {"Nb": [[7.385, 3.733, 9.615], [9.989, 10.467, 0.885], [3.602, 6.906, 10.015], [2.698, 3.749, 10.776]], "O": [[5.279, 1.017, 8.456], [2.947, 2.147, 1.22], [8.547, 6.101, 6.934], [8.27, 0.435, 1.539], [0.49, 0.909, 0.368], [6.284, 2.876, 0.08], [8.299, 7.908, 9.197], [2.902, 2.171, 9.546], [10.419, 5.178, 4.925], [5.893, 4.064, 3.187], [4.867, 7.389, 3.504], [9.029, 0.139, 9.978], [7.384, 5.675, 9.618], [8.183, 0.528, 5.383], [0.327, 10.732, 8.103], [3.463, 8.92, 6.728], [2.999, 1.068, 6.813], [6.462, 1.429, 3.108], [8.911, 3.726, 2.812], [2.226, 10.204, 2.034], [0.243, 5.41, 7.434], [9.143, 4.095, 8.434], [3.125, 9.977, 8.92], [7.275, 6.174, 2.341], [2.057, 7.28, 2.399], [5.896, 8.086, 6.331], [3.802, 2.431, 3.706], [10.748, 7.849, 4.198], [2.062, 0.613, 4.479], [4.172, 5.873, 6.534], [2.873, 3.696, 6.428], [0.345, 2.542, 7.573], [10.803, 2.292, 5.038], [7.933, 2.051, 8.757], [8.235, 3.311, 5.509], [3.025, 8.362, 0.196], [8.037, 8.625, 1.064], [1.817, 6.654, 5.677], [5.094, 7.373, 8.848], [1.006, 4.135, 2.601], [6.213, 5.162, 5.354], [5.981, 3.791, 8.156], [5.097, 2.399, 5.964], [3.37, 5.352, 3.832], [10.691, 9.16, 10.346], [2.355, 7.165, 8.543], [5.15, 6.439, 0.377], [10.295, 5.896, 10.598], [5.58, 10.655, 6.084], [4.177, 4.231, 1.203], [10.59, 0.501, 2.906], [7.684, 9.273, 3.658], [10.467, 8.955, 2.061], [2.354, 5.746, 0.128], [7.479, 10.274, 7.77], [10.301, 6.255, 2.264], [8.41, 6.831, 4.554], [3.381, 4.549, 8.989], [8.921, 3.365, 0.079], [5.145, 0.601, 0.885], [10.704, 7.862, 7.972], [2.774, 8.8, 4.244], [5.479, 8.765, 1.385], [6.004, 9.495, 9.752], [0.825, 3.54, 10.792], [9.097, 8.825, 6.403], [4.756, 10.263, 3.457], [0.869, 9.758, 5.898]], "Y": [[8.761, 1.644, 3.641], [1.516, 1.996, 2.91], [2.82, 0.256, 0.005], [6.326, 6.078, 7.386], [0.749, 7.483, 0.646], [7.001, 1.646, 6.803], [6.831, 0.671, 10.108], [10.235, 2.116, 9.491]], "Zr": [[5.013, 9.712, 7.924], [3.659, 8.764, 2.359], [1.262, 5.921, 3.659], [5.062, 2.403, 1.933], [6.502, 10.267, 2.298], [7.826, 4.928, 4.117], [1.017, 1.03, 6.336], [2.268, 5.424, 7.321], [1.68, 9.087, 7.739], [3.964, 7.524, 5.342], [9.439, 6.133, 8.823], [4.104, 0.769, 4.95], [9.336, 9.502, 8.457], [4.053, 2.622, 7.92], [5.227, 5.773, 2.309], [0.973, 9.617, 3.767], [4.48, 4.142, 5.005], [10.138, 7.066, 5.976], [7.391, 9.471, 5.689], [8.831, 7.705, 2.776], [6.685, 7.821, 10.589], [10.021, 3.794, 6.396], [10.162, 4.431, 1.313]]}}, "structure_relaxed_by_dft": {"cubic_cell_side_angstrom": 10.804, "positions_angstrom": {"Nb": [[7.384, 3.718, 9.593], [10.03, 10.444, 0.873], [3.619, 6.831, 10.017], [2.685, 3.786, 0.018]], "O": [[5.238, 0.994, 8.456], [2.962, 2.172, 1.194], [8.533, 6.086, 6.928], [8.333, 0.448, 1.503], [0.514, 0.932, 0.371], [6.303, 2.863, 0.077], [8.313, 7.914, 9.211], [2.884, 2.246, 9.532], [10.521, 5.17, 4.944], [5.879, 4.066, 3.173], [4.801, 7.367, 3.466], [9.036, 0.12, 9.958], [7.366, 5.664, 9.57], [8.08, 0.525, 5.329], [0.252, 10.74, 8.06], [3.423, 8.803, 6.835], [2.948, 1.031, 6.823], [6.573, 1.477, 2.988], [8.929, 3.729, 2.81], [2.289, 10.297, 2.031], [0.239, 5.419, 7.449], [9.14, 4.093, 8.431], [3.096, 9.968, 8.953], [7.273, 6.18, 2.282], [1.968, 7.583, 2.655], [5.864, 8.028, 6.278], [3.805, 2.361, 3.68], [10.63, 7.891, 4.204], [1.976, 0.635, 4.48], [4.143, 5.864, 6.532], [2.854, 3.7, 6.472], [0.345, 2.555, 7.558], [10.712, 2.263, 5.041], [7.929, 2.047, 8.722], [8.209, 3.312, 5.508], [3.09, 8.291, 0.27], [8.094, 8.656, 1.048], [1.819, 6.723, 5.67], [5.058, 7.37, 8.835], [1.021, 4.101, 2.577], [6.157, 5.102, 5.361], [5.936, 3.749, 8.137], [5.036, 2.34, 5.93], [3.309, 5.324, 3.815], [0.01, 9.18, 10.302], [2.266, 7.15, 8.648], [5.188, 6.39, 0.334], [10.3, 5.939, 10.604], [5.49, 10.585, 6.097], [4.219, 4.219, 1.203], [10.598, 0.427, 2.887], [7.694, 9.228, 3.648], [10.483, 8.926, 2.024], [2.362, 5.756, 0.334], [7.438, 10.293, 7.751], [10.374, 6.253, 2.273], [8.406, 6.724, 4.518], [3.361, 4.696, 9.079], [8.909, 3.381, 0.065], [5.146, 0.573, 0.841], [10.654, 7.857, 7.949], [3.002, 9.095, 4.352], [5.559, 8.719, 1.395], [6.023, 9.46, 9.744], [0.811, 3.549, 10.778], [9.025, 8.819, 6.384], [4.89, 10.346, 3.386], [0.896, 9.69, 5.903]], "Y": [[8.813, 1.639, 3.643], [1.511, 1.932, 2.834], [2.843, 0.294, 10.796], [6.3, 6.044, 7.367], [0.824, 7.512, 0.666], [6.953, 1.652, 6.776], [6.83, 0.657, 10.059], [10.231, 2.114, 9.475]], "Zr": [[4.96, 9.673, 7.956], [3.751, 8.863, 2.371], [1.238, 5.901, 3.669], [5.094, 2.378, 1.917], [6.611, 10.269, 2.243], [7.75, 4.863, 4.087], [0.971, 1.004, 6.322], [2.256, 5.465, 7.331], [1.639, 9.068, 7.789], [3.953, 7.529, 5.342], [9.45, 6.138, 8.826], [4.015, 0.663, 4.932], [9.295, 9.505, 8.417], [4.036, 2.599, 7.91], [5.227, 5.77, 2.271], [1.046, 9.528, 3.749], [4.422, 4.092, 4.987], [10.098, 7.076, 5.974], [7.317, 9.466, 5.669], [8.846, 7.683, 2.776], [6.714, 7.799, 10.593], [10.008, 3.796, 6.394], [10.169, 4.441, 1.301]]}}, "run_times": ["melt and quench on the learned potential PET-MAD-S 1.6 (with VASP's single points, to correct its pressure), 6 runs (97 to 103 atoms): 6,269 to 16,049 s each on 4 vCPUs (AMD EPYC).", "r²SCAN+rVV10 relaxation in VASP, 6 runs (97 to 103 atoms): 317 to 990 s each on 16 vCPUs (AMD EPYC).", "r²SCAN response to a field in VASP, 4 runs (100 to 103 atoms): 1,390 to 2,347 s each on 16 vCPUs (AMD EPYC, Intel Xeon).", "r²SCAN+rVV10 force constants in VASP, 4 runs (100 to 103 atoms): 513 to 996 s each on 16 vCPUs (AMD EPYC, Intel Xeon).", "r²SCAN+rVV10 elastic constants in VASP, 6 runs (97 to 103 atoms): 788 to 1,267 s each on 16 vCPUs (AMD EPYC, Intel Xeon).", "HSE06 levels in VASP, 4 runs (100 to 103 atoms): 299 to 452 s each on 16 vCPUs (AMD EPYC).", "r²SCAN optical spectrum in VASP, 4 runs (100 to 103 atoms): 656 to 1,332 s each on 16 vCPUs (AMD EPYC, Intel Xeon)."]}